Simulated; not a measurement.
{"formula": "ZnF2", "space_group": "P4_2/mnm", "property": "point defect", "of": {"defect": "interstitial Zn"}, "method": {"name": "DD-RSH-CAM supercell at one k-point, with the atoms held where r²SCAN left them after a search in PBEsol, and corrected for its size", "program": "VASP 6.6.1, with our DFT code for the band gap and the permittivities, and pydefect 0.10.1 for the correction", "known_error": "This sort of defect wasn't checked systematically, but donors' levels deeper than 0.1 eV were 0.4 eV from measured ones on average, and anion vacancies' 0.2 eV."}, "notes": ["Charges from +2 to 0 were calculated, in a supercell of 78 atoms whose images lie 9.9 Å apart. There, at one mean-value k-point, away from Γ, VASP relaxed ten defect structures with PBEsol, and then, with r²SCAN, the best at each charge that the defect held. A relaxation stops, often at its first step in the second functional, once it is predicted to gain under 4 meV more in the first or 8 meV in the second, and that gain is counted. One that runs out of steps may have up to 50 meV left. The size correction (after Kumagai and Oba) uses a static permittivity of 6.4 to 8.1 by axis.", "VASP then ran DD-RSH-CAM on four of the defect's structures and on the perfect cell, with the atoms held. Those are the states that were stable in r²SCAN or might become so, and the hybrid hasn't tested any other charge. The valence-band top is the perfect cell's highest level, moved by r²SCAN's step from its k-point to the true top, and the gap of 10.3 eV is DD-RSH-CAM's by our DFT code. DD-RSH-CAM's share of exact exchange falls from 100% at short range to 41% at long range, which is the inverse of the crystal's electronic permittivity, and is half way between at 0.3 Å.", "Each charge's spin was chosen at a k-point that splits degenerate levels, and in PBEsol unless another came close there, so a higher one may be the true one. Only the nearest neighbours are listed, so longer bonds may be left out.", "In our tests on seven alkali halides, DD-RSH-CAM's gap was within 0.45 eV of the measured one in five, and 0.8 and 1.3 eV too wide in the two fluorides. So this gap may be too wide, and levels may lie nearer one edge or both than is given.", "The remaining notes are on the crystal's structure and ground state.", "The gap of a halide in r²SCAN is typically 25 to 35% too narrow, by our tests."], "caution": "Some of these results are doubtful; see the notes after them.", "structure": {"cell": {"a": 4.703, "c": 3.127}, "sites": [["Zn", "2a", 0, 0, 0], ["F", "4f", 0.3032, 0.3032, 0]], "relaxed_in": "r²SCAN", "starting_structure": "a measured one from the Crystallography Open Database"}, "values": {"host_band_gap_eV": 10.28, "stable_charges": [2, 1, 0], "further_charges_may_be_stable": true, "transition_levels": [{"charges": "+2/+1", "above_valence_band_eV": 8.18, "below_conduction_band_eV": 2.1}, {"charges": "+1/0", "above_valence_band_eV": 8.57, "below_conduction_band_eV": 1.71}]}, "ground_state": {"method": "r²SCAN", "program": "our DFT code", "energy_above_hull_meV_per_atom": 0, "magnetic_order": "none"}, "notes_on_the_results": {"notes": ["As the Fermi level rises through the gap, the defect's charge goes from +2 to +1, then 0. (+2/+1) lies 8.18 eV above the valence-band top and 2.10 eV below the conduction-band bottom. (+1/0) lies 8.57 eV above the valence-band top and 1.71 eV below the conduction-band bottom. No negative state was found to be stable in the gap.", "Counting from the valence-band top, the study from r²SCAN's energies, in HSE06's gap of 6.2 eV, has (+2/+1) at 4.38 eV; (+1/0) unsettled at 5.67 eV. That puts (+2/+1) 1.77 eV below HSE06's conduction-band bottom. That study's energy at a charge of +1 isn't plain r²SCAN's, whose self-interaction tends to spread a carrier. The trapped electron's energy is taken from its orbital, as calculated in the same structure without that carrier. Not all of that study's levels are settled.", "At a charge of +2, it has 6 F at 1.90 to 2.26 Å, and one Zn atom has moved 1.3 Å away from it. At a charge of +1, with one unpaired electron and 65% of the atoms' spin on two Zn, it has 4 F at 1.94 to 2.11 Å, and one Zn atom has moved 1.2 Å away from it. At a charge of 0, it has 4 F at 2.05 to 2.46 Å and 1 Zn at 2.33 Å, and one F atom has moved 1.3 Å away from it.", "At a charge of 0, DD-RSH-CAM leaves a force of 0.8 eV/Å, net of any in the perfect cell, on an atom, so that state might gain up to some tenths of an eV by relaxing. With self-interaction taken out, the study in r²SCAN traps an electron 1.77 eV from the conduction-band bottom, at a charge of +1. Methods can differ by half an eV or more on such a carrier, even on one structure.", "No run was made at a negative charge, since the search stops where PBEsol shows no level of the defect's own for more electrons, so such a state isn't ruled out."]}, "run_times": {"this_property": ["Our DFT code, r²SCAN DFPT permittivity and Born charges with their ground state (6 atoms, 128 k-points, further k-points of its own for the field's response): 12 s on 4 vCPUs (AMD EPYC).", "Our DFT code, RPA@r²SCAN dielectric matrix at one q-point with its ground state (6 atoms, 8 k-points, 621 empty bands, 150 eV screening cutoff): 7 s on 4 vCPUs (AMD EPYC).", "Our DFT code, DD-RSH-CAM single point (6 atoms, 64 k-points): 8 s on 16 vCPUs (AMD EPYC).", "Our DFT code, DD-RSH-CAM's screened stand-in single point with band energies (6 atoms, 64 k-points, bands at 2 k-points): 14 s on 16 vCPUs (AMD EPYC).", "Our DFT code, r²SCAN single point (6 atoms, 128 k-points): 5 s on 4 vCPUs (AMD EPYC).", "Our DFT code, HSE06 single point with band energies (6 atoms, 64 k-points, bands at 2 k-points): 11 s on 16 vCPUs (AMD EPYC).", "Our DFT code, r²SCAN single point with band energies (6 atoms, 250 k-points, bands at 4 k-points): 6 s on 4 vCPUs (AMD EPYC).", "Our DFT code, r²SCAN DFPT Γ-point phonons, permittivity and Born charges with their ground state (6 atoms, 128 k-points, further k-points of its own for the field's response): 23 s on 4 vCPUs (AMD EPYC).", "pydefect, finite-size charge corrections, 18 runs: 2 to 4 s each on 4 vCPUs (AMD EPYC), summing to 47 s.", "Its runs, timed or not, include those on the perfect crystal, and the semilocal search for the defect's structures."]}}